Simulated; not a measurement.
{"material": "amorphous Zr₀.₆Ba₀.₄O₁.₆ on 4H-SiC", "family": "amorphous insulators on GaN and silicon carbide", "design": {"channel": "4H-SiC", "host": "Zr", "guest": "Ba", "share": 0.4, "nitrogen": 0}, "what": "one periodic stack of amorphous Zr₀.₆Ba₀.₄O₁.₆ and 4H-SiC(0001), with two interfaces", "formula": "Ba14Zr21C120H24O68Si120", "method": "Quenched from the melt with the learned potential PET-MAD, and partly relaxed in r²SCAN with the channel's inner planes held. The barriers use this stack's line-up, HSE06 edges for the channel, and dielectric-dependent PBE0 edges for the vibrating glass. The channel is two mirrored halves, whose backs are capped with hydrogen and face each other across a gap.", "check_against_measurements": {"summary": "Barriers for holes were compared with 18 photoemission values from three groups, mostly of simple oxides on GaN. A change of insulator within one group's values was 0.63 eV off, against 1.03 eV for predicting no change, but among the metal oxides alone it was hardly better than predicting no change. Barriers for electrons failed the same check (1.6 eV off, no better than no change), and oxynitrides, the interface's own dipole and the other properties are unchecked.", "properties": {"barrier for holes": {"bar": "missed, with an error in a change of 0.63 eV, where 0.5 was allowed and predicting no change gives 1.03", "least_change_taken_as_resolved": "0.65 eV"}}, "failed": {"barrier for electrons": "an error in a change of 1.63 eV, against a bar of 0.50 and 1.60 for predicting no change"}}, "known_limit": "Against 12 measured cases on GaN and SiC, ten of this method's conduction edges were within about 0.8 eV, as often high as low. MgO's was about 3 eV too low, and that of an oxide of Al and Ti 1.5 eV too high. So a change in the barrier for electrons between insulators was no better than predicting none.", "caveats": ["By our own rule, a cell is partly crystallised if its cations' strongest Bragg peak is over half a perfect crystal's. Glassy ones have 0.15 to 0.4 of it, and some lie between.", "The hybrid's gaps of these glasses can miss those of real films by about 2 eV either way. Silica's is 9.9 eV against a measured 8.9 (Afanas'ev and Stesmans, 2000), and MgO's barriers on GaN are 2.3 eV for holes and 0.1 for electrons, against a measured 1.2 and 2.8 (Supardan and colleagues, 2019)."], "quench_ps": 13.8, "partly_crystallised": false, "strongest_bragg_peak_of_the_cations": 0.268, "barriers_ev": {"electrons": 0.362, "holes": 2.265}, "r2scan_gap_at_one_k_point_ev": 0.977, "largest_force_left_ev_angstrom": 0.108, "structure_from_learned_potential": {"lattice_angstrom": [[9.228, 5.328, 0.0], [-9.228, 5.328, 0.0], [0.0, 0.0, 47.764]], "sites_fractional": [["Si", 0.0001, 0.505, 0.5745], ["Si", 0.1671, 0.8378, 0.5742], ["Si", 0.0018, 0.0024, 0.5733], ["Si", 0.1631, 0.3361, 0.5758], ["Si", 0.3303, 0.6683, 0.5745], ["Si", 0.3312, 0.1697, 0.5743], ["Si", 0.4992, 0.5042, 0.5753], ["Si", 0.6654, 0.835, 0.564], ["Si", 0.4989, 0.0073, 0.5736], ["Si", 0.6682, 0.3403, 0.5739], ["Si", 0.8338, 0.6704, 0.5745], ["Si", 0.8312, 0.1703, 0.5746], ["C", 0.1681, 0.6718, 0.5606], ["C", 0.3327, 0.004, 0.5602], ["C", 0.1657, 0.1701, 0.5609], ["C", 0.333, 0.5031, 0.5617], ["C", 0.4984, 0.8375, 0.5609], ["C", 0.4991, 0.3375, 0.5614], ["C", 0.6658, 0.6674, 0.56], ["C", 0.834, 0.0028, 0.5603], ["C", 0.6658, 0.1714, 0.5608], ["C", 0.8325, 0.5047, 0.5606], ["C", 0.9995, 0.835, 0.5608], ["C", 0.998, 0.3351, 0.5609], ["Si", 0.1666, 0.667, 0.5214], ["Si", 0.3331, 0.001, 0.5211], ["Si", 0.1669, 0.1676, 0.5214], ["Si", 0.3324, 0.4997, 0.5218], ["Si", 0.4983, 0.8338, 0.5202], ["Si", 0.4994, 0.3338, 0.5216], ["Si", 0.6664, 0.6653, 0.5201], ["Si", 0.8349, 0.0017, 0.5201], ["Si", 0.6667, 0.1685, 0.5213], ["Si", 0.8334, 0.5007, 0.5213], ["Si", 0.0004, 0.8332, 0.5212], ["Si", 0.9998, 0.334, 0.5217], ["C", 0.1667, 0.5, 0.508], ["C", 0.3333, 0.8333, 0.508], ["C", 0.1667, 1.0, 0.508], ["C", 0.3333, 0.3333, 0.508], ["C", 0.5, 0.6667, 0.508], ["C", 0.5, 0.1667, 0.508], ["C", 0.6667, 0.5, 0.508], ["C", 0.8333, 0.8333, 0.508], ["C", 0.6667, 1.0, 0.508], ["C", 0.8333, 0.3333, 0.508], ["C", 0.0, 0.6667, 0.508], ["C", 0.0, 0.1667, 0.508], ["Si", 0.1667, 0.5, 0.4683], ["Si", 0.3333, 0.8333, 0.4683], ["Si", 0.1667, 1.0, 0.4683], ["Si", 0.3333, 0.3333, 0.4683], ["Si", 0.5, 0.6667, 0.4683], ["Si", 0.5, 0.1667, 0.4683], ["Si", 0.6667, 0.5, 0.4683], ["Si", 0.8333, 0.8333, 0.4683], ["Si", 0.6667, 1.0, 0.4683], ["Si", 0.8333, 0.3333, 0.4683], ["Si", 0.0, 0.6667, 0.4683], ["Si", 0.0, 0.1667, 0.4683], ["C", 0.1667, 0.6667, 0.4551], ["C", 0.3333, 0.0, 0.4551], ["C", 0.1667, 0.1667, 0.4551], ["C", 0.3333, 0.5, 0.4551], ["C", 0.5, 0.8333, 0.4551], ["C", 0.5, 0.3333, 0.4551], ["C", 0.6667, 0.6667, 0.4551], ["C", 0.8333, 0.0, 0.4551], ["C", 0.6667, 0.1667, 0.4551], ["C", 0.8333, 0.5, 0.4551], ["C", 0.0, 0.8333, 0.4551], ["C", 0.0, 0.3333, 0.4551], ["Si", 0.1667, 0.6667, 0.4156], ["Si", 0.3333, 0.0, 0.4156], ["Si", 0.1667, 0.1667, 0.4156], ["Si", 0.3333, 0.5, 0.4156], ["Si", 0.5, 0.8333, 0.4156], ["Si", 0.5, 0.3333, 0.4156], ["Si", 0.6667, 0.6667, 0.4156], ["Si", 0.8333, 0.0, 0.4156], ["Si", 0.6667, 0.1667, 0.4156], ["Si", 0.8333, 0.5, 0.4156], ["Si", 0.0, 0.8333, 0.4156], ["Si", 0.0, 0.3333, 0.4156], ["C", 1.0, 0.5, 0.4025], ["C", 0.1667, 0.8333, 0.4025], ["C", 0.0, 0.0, 0.4025], ["C", 0.1667, 0.3333, 0.4025], ["C", 0.3333, 0.6667, 0.4025], ["C", 0.3333, 0.1667, 0.4025], ["C", 0.5, 0.5, 0.4025], ["C", 0.6667, 0.8333, 0.4025], ["C", 0.5, 1.0, 0.4025], ["C", 0.6667, 0.3333, 0.4025], ["C", 0.8333, 0.6667, 0.4025], ["C", 0.8333, 0.1667, 0.4025], ["Si", 1.0, 0.5, 0.3629], ["Si", 0.1667, 0.8333, 0.3629], ["Si", 0.0, 0.0, 0.3629], ["Si", 0.1667, 0.3333, 0.3629], ["Si", 0.3333, 0.6667, 0.3629], ["Si", 0.3333, 0.1667, 0.3629], ["Si", 0.5, 0.5, 0.3629], ["Si", 0.6667, 0.8333, 0.3629], ["Si", 0.5, 1.0, 0.3629], ["Si", 0.6667, 0.3333, 0.3629], ["Si", 0.8333, 0.6667, 0.3629], ["Si", 0.8333, 0.1667, 0.3629], ["C", 0.1667, 0.6667, 0.3497], ["C", 0.3333, 0.0, 0.3497], ["C", 0.1667, 0.1667, 0.3497], ["C", 0.3333, 0.5, 0.3497], ["C", 0.5, 0.8333, 0.3497], ["C", 0.5, 0.3333, 0.3497], ["C", 0.6667, 0.6667, 0.3497], ["C", 0.8333, 0.0, 0.3497], ["C", 0.6667, 0.1667, 0.3497], ["C", 0.8333, 0.5, 0.3497], ["C", 0.0, 0.8333, 0.3497], ["C", 0.0, 0.3333, 0.3497], ["H", 0.1667, 0.6667, 0.3273], ["H", 0.3333, 0.0, 0.3273], ["H", 0.1667, 0.1667, 0.3273], ["H", 0.3333, 0.5, 0.3273], ["H", 0.5, 0.8333, 0.3273], ["H", 0.5, 0.3333, 0.3273], ["H", 0.6667, 0.6667, 0.3273], ["H", 0.8333, 0.0, 0.3273], ["H", 0.6667, 0.1667, 0.3273], ["H", 0.8333, 0.5, 0.3273], ["H", 0.0, 0.8333, 0.3273], ["H", 0.0, 0.3333, 0.3273], ["Si", 0.0062, 0.5018, 0.9984], ["Si", 0.168, 0.8353, 0.9993], ["Si", 0.0016, 0.0038, 0.9993], ["Si", 0.1769, 0.3405, 0.9974], ["Si", 0.3354, 0.6698, 0.9983], ["Si", 0.3335, 0.1665, 0.9998], ["Si", 0.5103, 0.4999, 0.9994], ["Si", 0.6655, 0.8315, 0.9974], ["Si", 0.4976, 0.0007, 0.9986], ["Si", 0.666, 0.3319, 0.0106], ["Si", 0.8346, 0.6718, 0.9996], ["Si", 0.838, 0.1702, 0.9969], ["C", 0.1679, 0.6683, 0.0126], ["C", 0.3334, 0.0005, 0.0131], ["C", 0.1693, 0.1702, 0.0125], ["C", 0.3418, 0.5051, 0.0119], ["C", 0.5009, 0.8362, 0.012], ["C", 0.4984, 0.3308, 0.0148], ["C", 0.6697, 0.6689, 0.0133], ["C", 0.8327, 0.0017, 0.0117], ["C", 0.6685, 0.1651, 0.0126], ["C", 0.8356, 0.5015, 0.0123], ["C", 0.0022, 0.8357, 0.0129], ["C", 0.0043, 0.3353, 0.0116], ["Si", 0.1674, 0.6669, 0.0522], ["Si", 0.3326, 0.9992, 0.0525], ["Si", 0.1666, 0.1673, 0.0521], ["Si", 0.3349, 0.5014, 0.0518], ["Si", 0.4998, 0.8333, 0.0518], ["Si", 0.4981, 0.3328, 0.0541], ["Si", 0.667, 0.6681, 0.0524], ["Si", 0.8334, 0.0004, 0.0516], ["Si", 0.667, 0.1646, 0.0533], ["Si", 0.8352, 0.5017, 0.0533], ["Si", 0.0004, 0.8344, 0.0524], ["Si", 0.0015, 0.3334, 0.0516], ["C", 0.1667, 0.5, 0.0658], ["C", 0.3333, 0.8333, 0.0658], ["C", 0.1667, 1.0, 0.0658], ["C", 0.3333, 0.3333, 0.0658], ["C", 0.5, 0.6667, 0.0658], ["C", 0.5, 0.1667, 0.0658], ["C", 0.6667, 0.5, 0.0658], ["C", 0.8333, 0.8333, 0.0658], ["C", 0.6667, 1.0, 0.0658], ["C", 0.8333, 0.3333, 0.0658], ["C", 0.0, 0.6667, 0.0658], ["C", 0.0, 0.1667, 0.0658], ["Si", 0.1667, 0.5, 0.1054], ["Si", 0.3333, 0.8333, 0.1054], ["Si", 0.1667, 1.0, 0.1054], ["Si", 0.3333, 0.3333, 0.1054], ["Si", 0.5, 0.6667, 0.1054], ["Si", 0.5, 0.1667, 0.1054], ["Si", 0.6667, 0.5, 0.1054], ["Si", 0.8333, 0.8333, 0.1054], ["Si", 0.6667, 1.0, 0.1054], ["Si", 0.8333, 0.3333, 0.1054], ["Si", 0.0, 0.6667, 0.1054], ["Si", 0.0, 0.1667, 0.1054], ["C", 0.1667, 0.6667, 0.1186], ["C", 0.3333, 0.0, 0.1186], ["C", 0.1667, 0.1667, 0.1186], ["C", 0.3333, 0.5, 0.1186], ["C", 0.5, 0.8333, 0.1186], ["C", 0.5, 0.3333, 0.1186], ["C", 0.6667, 0.6667, 0.1186], ["C", 0.8333, 0.0, 0.1186], ["C", 0.6667, 0.1667, 0.1186], ["C", 0.8333, 0.5, 0.1186], ["C", 0.0, 0.8333, 0.1186], ["C", 0.0, 0.3333, 0.1186], ["Si", 0.1667, 0.6667, 0.1582], ["Si", 0.3333, 0.0, 0.1582], ["Si", 0.1667, 0.1667, 0.1582], ["Si", 0.3333, 0.5, 0.1582], ["Si", 0.5, 0.8333, 0.1582], ["Si", 0.5, 0.3333, 0.1582], ["Si", 0.6667, 0.6667, 0.1582], ["Si", 0.8333, 0.0, 0.1582], ["Si", 0.6667, 0.1667, 0.1582], ["Si", 0.8333, 0.5, 0.1582], ["Si", 0.0, 0.8333, 0.1582], ["Si", 0.0, 0.3333, 0.1582], ["C", 1.0, 0.5, 0.1712], ["C", 0.1667, 0.8333, 0.1712], ["C", 0.0, 0.0, 0.1712], ["C", 0.1667, 0.3333, 0.1712], ["C", 0.3333, 0.6667, 0.1712], ["C", 0.3333, 0.1667, 0.1712], ["C", 0.5, 0.5, 0.1712], ["C", 0.6667, 0.8333, 0.1712], ["C", 0.5, 1.0, 0.1712], ["C", 0.6667, 0.3333, 0.1712], ["C", 0.8333, 0.6667, 0.1712], ["C", 0.8333, 0.1667, 0.1712], ["Si", 1.0, 0.5, 0.2109], ["Si", 0.1667, 0.8333, 0.2109], ["Si", 0.0, 0.0, 0.2109], ["Si", 0.1667, 0.3333, 0.2109], ["Si", 0.3333, 0.6667, 0.2109], ["Si", 0.3333, 0.1667, 0.2109], ["Si", 0.5, 0.5, 0.2109], ["Si", 0.6667, 0.8333, 0.2109], ["Si", 0.5, 1.0, 0.2109], ["Si", 0.6667, 0.3333, 0.2109], ["Si", 0.8333, 0.6667, 0.2109], ["Si", 0.8333, 0.1667, 0.2109], ["C", 0.1667, 0.6667, 0.2241], ["C", 0.3333, 0.0, 0.2241], ["C", 0.1667, 0.1667, 0.2241], ["C", 0.3333, 0.5, 0.2241], ["C", 0.5, 0.8333, 0.2241], ["C", 0.5, 0.3333, 0.2241], ["C", 0.6667, 0.6667, 0.2241], ["C", 0.8333, 0.0, 0.2241], ["C", 0.6667, 0.1667, 0.2241], ["C", 0.8333, 0.5, 0.2241], ["C", 0.0, 0.8333, 0.2241], ["C", 0.0, 0.3333, 0.2241], ["H", 0.1667, 0.6667, 0.2465], ["H", 0.3333, 0.0, 0.2465], ["H", 0.1667, 0.1667, 0.2465], ["H", 0.3333, 0.5, 0.2465], ["H", 0.5, 0.8333, 0.2465], ["H", 0.5, 0.3333, 0.2465], ["H", 0.6667, 0.6667, 0.2465], ["H", 0.8333, 0.0, 0.2465], ["H", 0.6667, 0.1667, 0.2465], ["H", 0.8333, 0.5, 0.2465], ["H", 0.0, 0.8333, 0.2465], ["H", 0.0, 0.3333, 0.2465], ["Zr", 0.765, 0.0291, 0.7618], ["O", 0.6791, 0.1034, 0.7317], ["O", 0.1553, 0.5191, 0.9066], ["Zr", 0.8281, 0.1526, 0.8559], ["Zr", 0.3097, 0.818, 0.6365], ["Zr", 0.1426, 0.0255, 0.6379], ["Zr", 0.4266, 0.156, 0.8192], ["O", 0.1753, 0.8545, 0.6083], ["O", 0.1561, 0.9949, 0.9171], ["O", 0.1604, 0.6673, 0.6604], ["O", 0.9245, 0.3447, 0.8374], ["O", 0.5323, 0.8993, 0.7679], ["O", 0.8383, 0.5233, 0.6639], ["O", 0.2948, 0.9107, 0.7586], ["O", 0.6432, 0.1646, 0.6645], ["O", 0.3822, 0.9406, 0.8216], ["Zr", 0.6865, 0.5342, 0.6393], ["Ba", 0.0309, 0.8617, 0.7555], ["O", 0.0067, 0.5124, 0.9643], ["O", 0.4937, 0.0144, 0.9646], ["O", 0.6711, 0.4607, 0.8981], ["Ba", 0.7277, 0.3986, 0.945], ["O", 0.8398, 0.6709, 0.9657], ["Ba", 0.3592, 0.1976, 0.6991], ["O", 0.8214, 0.2257, 0.8924], ["Ba", 0.7984, 0.4193, 0.8039], ["Zr", 0.5155, 0.1792, 0.6354], ["O", 0.116, 0.1555, 0.6655], ["Ba", 0.9342, 0.3456, 0.6445], ["O", 0.6642, 0.3445, 0.6088], ["Zr", 0.0491, 0.4309, 0.7342], ["O", 0.5084, 0.7828, 0.7126], ["O", 0.3601, 0.3772, 0.8867], ["O", 0.7864, 0.9815, 0.6869], ["Zr", 0.5875, 0.9951, 0.6912], ["O", 0.7183, 0.567, 0.773], ["Zr", 0.6782, 0.7406, 0.7067], ["O", 0.1093, 0.0628, 0.7211], ["O", 0.8554, 0.8768, 0.9089], ["Zr", 0.7158, 0.492, 0.7369], ["O", 0.3277, 0.1633, 0.6087], ["O", 0.6523, 0.8154, 0.9639], ["Ba", 0.0373, 0.9345, 0.8687], ["O", 0.483, 0.1499, 0.9084], ["Zr", 0.3303, 0.769, 0.7358], ["Ba", 0.9206, 0.5128, 0.8789], ["Ba", 0.3264, 0.4786, 0.6475], ["O", 0.8529, 0.6842, 0.7137], ["O", 0.6575, 0.6704, 0.665], ["Ba", 0.0452, 0.2128, 0.9256], ["O", 0.8139, 0.672, 0.6082], ["O", 0.5373, 0.477, 0.9672], ["O", 0.5084, 0.3481, 0.6542], ["O", 0.5617, 0.5457, 0.7223], ["Zr", 0.3345, 0.025, 0.9376], ["O", 0.177, 0.764, 0.8608], ["O", 0.3303, 0.2235, 0.7951], ["O", 0.3328, 0.0913, 0.8592], ["O", 0.8165, 0.1475, 0.6077], ["Zr", 0.9899, 0.1266, 0.7037], ["O", 0.1265, 0.6686, 0.7177], ["Zr", 0.4949, 0.3063, 0.8813], ["O", 0.9626, 0.2109, 0.7457], ["Zr", 0.1639, 0.6557, 0.9354], ["Zr", 0.5029, 0.0878, 0.7537], ["O", 0.491, 0.0081, 0.6079], ["O", 0.1722, 0.8416, 0.9643], ["O", 0.4449, 0.6777, 0.8172], ["Ba", 0.2152, 0.4498, 0.8566], ["O", 0.5797, 0.332, 0.8403], ["O", 0.7982, 0.8909, 0.7408], ["O", 0.3424, 0.6883, 0.6085], ["Ba", 0.7354, 0.9023, 0.6324], ["Ba", 0.4503, 0.5666, 0.9314], ["O", 0.1651, 0.34, 0.6093], ["O", 0.0005, 0.0007, 0.9653], ["O", 0.548, 0.2808, 0.7371], ["O", 0.587, 0.9685, 0.8567], ["O", 0.8815, 0.4484, 0.7469], ["Zr", 0.9605, 0.837, 0.9374], ["O", 0.3222, 0.6722, 0.9641], ["O", 0.7592, 0.0145, 0.8041], ["O", 0.0007, 0.5158, 0.6073], ["Zr", 0.3615, 0.92, 0.8702], ["O", 0.9986, 0.9988, 0.6074], ["O", 0.5893, 0.1735, 0.7909], ["Zr", 0.5336, 0.8852, 0.8146], ["O", 0.4913, 0.8618, 0.6577], ["O", 0.2452, 0.5578, 0.7514], ["Ba", 0.4376, 0.4984, 0.7795], ["O", 0.4131, 0.9742, 0.7115], ["O", 0.0211, 0.853, 0.6621], ["Ba", 0.6552, 0.9836, 0.9269], ["O", 0.0587, 0.3469, 0.6972], ["O", 0.0041, 0.6852, 0.9186], ["O", 0.0053, 0.1475, 0.8607], ["O", 0.3396, 0.8508, 0.9128], ["O", 0.3454, 0.1691, 0.9659], ["O", 0.8283, 0.1775, 0.9631], ["Zr", 0.006, 0.6871, 0.6824], ["O", 0.5193, 0.5236, 0.6091], ["O", 0.1954, 0.3546, 0.9641], ["O", 0.3255, 0.0184, 0.6536]]}, "structure_after_r2scan": {"lattice_angstrom": [[9.228, 5.328, 0.0], [-9.228, 5.328, 0.0], [0.0, 0.0, 47.764]], "sites_fractional": [["Si", 0.9991, 0.5014, 0.5749], ["Si", 0.1664, 0.8336, 0.574], ["Si", 0.0015, 0.9989, 0.5734], ["Si", 0.1625, 0.3326, 0.5761], ["Si", 0.3303, 0.6636, 0.574], ["Si", 0.331, 0.1658, 0.5745], ["Si", 0.4987, 0.5002, 0.5752], ["Si", 0.6651, 0.8322, 0.5638], ["Si", 0.4981, 0.0024, 0.5733], ["Si", 0.6677, 0.3358, 0.5737], ["Si", 0.8338, 0.6673, 0.5743], ["Si", 0.8296, 0.1652, 0.5747], ["C", 0.1674, 0.6679, 0.5607], ["C", 0.332, 0.0003, 0.5603], ["C", 0.1656, 0.1671, 0.5612], ["C", 0.3324, 0.4989, 0.5616], ["C", 0.4979, 0.8338, 0.5605], ["C", 0.4987, 0.3338, 0.5615], ["C", 0.6655, 0.665, 0.5602], ["C", 0.834, 0.9997, 0.5603], ["C", 0.6651, 0.1675, 0.5607], ["C", 0.832, 0.5014, 0.5606], ["C", 0.9994, 0.8321, 0.5608], ["C", 0.997, 0.3318, 0.5613], ["Si", 0.1664, 0.6664, 0.5214], ["Si", 0.333, 0.0006, 0.5211], ["Si", 0.167, 0.167, 0.5216], ["Si", 0.3322, 0.4988, 0.5218], ["Si", 0.4984, 0.8333, 0.52], ["Si", 0.4991, 0.333, 0.5216], ["Si", 0.6664, 0.665, 0.5201], ["Si", 0.8348, 0.0012, 0.5201], ["Si", 0.6666, 0.1679, 0.5213], ["Si", 0.8335, 0.5002, 0.5214], ["Si", 0.0005, 0.8327, 0.5212], ["Si", 0.9994, 0.3334, 0.5219], ["C", 0.1667, 0.5, 0.508], ["C", 0.3333, 0.8333, 0.508], ["C", 0.1667, 1.0, 0.508], ["C", 0.3333, 0.3333, 0.508], ["C", 0.5, 0.6667, 0.508], ["C", 0.5, 0.1667, 0.508], ["C", 0.6667, 0.5, 0.508], ["C", 0.8333, 0.8333, 0.508], ["C", 0.6667, 1.0, 0.508], ["C", 0.8333, 0.3333, 0.508], ["C", 0.0, 0.6667, 0.508], ["C", 0.0, 0.1667, 0.508], ["Si", 0.1667, 0.5, 0.4683], ["Si", 0.3333, 0.8333, 0.4683], ["Si", 0.1667, 1.0, 0.4683], ["Si", 0.3333, 0.3333, 0.4683], ["Si", 0.5, 0.6667, 0.4683], ["Si", 0.5, 0.1667, 0.4683], ["Si", 0.6667, 0.5, 0.4683], ["Si", 0.8333, 0.8333, 0.4683], ["Si", 0.6667, 1.0, 0.4683], ["Si", 0.8333, 0.3333, 0.4683], ["Si", 0.0, 0.6667, 0.4683], ["Si", 0.0, 0.1667, 0.4683], ["C", 0.1667, 0.6667, 0.4551], ["C", 0.3333, 0.0, 0.4551], ["C", 0.1667, 0.1667, 0.4551], ["C", 0.3333, 0.5, 0.4551], ["C", 0.5, 0.8333, 0.4551], ["C", 0.5, 0.3333, 0.4551], ["C", 0.6667, 0.6667, 0.4551], ["C", 0.8333, 0.0, 0.4551], ["C", 0.6667, 0.1667, 0.4551], ["C", 0.8333, 0.5, 0.4551], ["C", 0.0, 0.8333, 0.4551], ["C", 0.0, 0.3333, 0.4551], ["Si", 0.1667, 0.6667, 0.4156], ["Si", 0.3333, 0.0, 0.4156], ["Si", 0.1667, 0.1667, 0.4156], ["Si", 0.3333, 0.5, 0.4156], ["Si", 0.5, 0.8333, 0.4156], ["Si", 0.5, 0.3333, 0.4156], ["Si", 0.6667, 0.6667, 0.4156], ["Si", 0.8333, 0.0, 0.4156], ["Si", 0.6667, 0.1667, 0.4156], ["Si", 0.8333, 0.5, 0.4156], ["Si", 0.0, 0.8333, 0.4156], ["Si", 0.0, 0.3333, 0.4156], ["C", 1.0, 0.5, 0.4025], ["C", 0.1667, 0.8333, 0.4025], ["C", 0.0, 0.0, 0.4025], ["C", 0.1667, 0.3333, 0.4025], ["C", 0.3333, 0.6667, 0.4025], ["C", 0.3333, 0.1667, 0.4025], ["C", 0.5, 0.5, 0.4025], ["C", 0.6667, 0.8333, 0.4025], ["C", 0.5, 1.0, 0.4025], ["C", 0.6667, 0.3333, 0.4025], ["C", 0.8333, 0.6667, 0.4025], ["C", 0.8333, 0.1667, 0.4025], ["Si", 1.0, 0.5, 0.3629], ["Si", 0.1667, 0.8333, 0.3629], ["Si", 0.0, 0.0, 0.3629], ["Si", 0.1667, 0.3333, 0.3629], ["Si", 0.3333, 0.6667, 0.3629], ["Si", 0.3333, 0.1667, 0.3629], ["Si", 0.5, 0.5, 0.3629], ["Si", 0.6667, 0.8333, 0.3629], ["Si", 0.5, 1.0, 0.3629], ["Si", 0.6667, 0.3333, 0.3629], ["Si", 0.8333, 0.6667, 0.3629], ["Si", 0.8333, 0.1667, 0.3629], ["C", 0.1667, 0.6667, 0.3497], ["C", 0.3333, 0.0, 0.3497], ["C", 0.1667, 0.1667, 0.3497], ["C", 0.3333, 0.5, 0.3497], ["C", 0.5, 0.8333, 0.3497], ["C", 0.5, 0.3333, 0.3497], ["C", 0.6667, 0.6667, 0.3497], ["C", 0.8333, 0.0, 0.3497], ["C", 0.6667, 0.1667, 0.3497], ["C", 0.8333, 0.5, 0.3497], ["C", 0.0, 0.8333, 0.3497], ["C", 0.0, 0.3333, 0.3497], ["H", 0.1667, 0.6667, 0.3273], ["H", 0.3333, 0.0, 0.3273], ["H", 0.1667, 0.1667, 0.3273], ["H", 0.3333, 0.5, 0.3273], ["H", 0.5, 0.8333, 0.3273], ["H", 0.5, 0.3333, 0.3273], ["H", 0.6667, 0.6667, 0.3273], ["H", 0.8333, 0.0, 0.3273], ["H", 0.6667, 0.1667, 0.3273], ["H", 0.8333, 0.5, 0.3273], ["H", 0.0, 0.8333, 0.3273], ["H", 0.0, 0.3333, 0.3273], ["Si", 0.0042, 0.4991, 0.9989], ["Si", 0.1668, 0.8329, 0.9996], ["Si", 0.9999, 0.001, 0.9999], ["Si", 0.1746, 0.3374, 0.9979], ["Si", 0.3342, 0.6676, 0.9986], ["Si", 0.3316, 0.164, 0.0004], ["Si", 0.5092, 0.4985, 0.9999], ["Si", 0.6641, 0.8286, 0.9982], ["Si", 0.4961, 0.9982, 0.9993], ["Si", 0.6649, 0.3303, 0.01], ["Si", 0.8332, 0.6696, 0.0003], ["Si", 0.8361, 0.1671, 0.9974], ["C", 0.1668, 0.6662, 0.0127], ["C", 0.332, 0.9983, 0.0134], ["C", 0.1675, 0.1679, 0.0128], ["C", 0.3401, 0.5029, 0.012], ["C", 0.4996, 0.8339, 0.0123], ["C", 0.4976, 0.329, 0.0149], ["C", 0.6686, 0.6668, 0.0138], ["C", 0.8317, 0.9993, 0.0121], ["C", 0.6672, 0.1638, 0.0127], ["C", 0.8345, 0.4996, 0.0126], ["C", 0.0015, 0.8338, 0.0131], ["C", 0.0028, 0.3331, 0.0118], ["Si", 0.1672, 0.6666, 0.0522], ["Si", 0.3323, 0.9988, 0.0526], ["Si", 0.1663, 0.1668, 0.0522], ["Si", 0.3349, 0.5013, 0.0518], ["Si", 0.4994, 0.8328, 0.0519], ["Si", 0.4982, 0.3325, 0.0541], ["Si", 0.6669, 0.6677, 0.0526], ["Si", 0.8332, 1.0, 0.0517], ["Si", 0.6667, 0.1647, 0.0533], ["Si", 0.8347, 0.501, 0.0534], ["Si", 0.0003, 0.834, 0.0524], ["Si", 0.0013, 0.333, 0.0517], ["C", 0.1667, 0.5, 0.0658], ["C", 0.3333, 0.8333, 0.0658], ["C", 0.1667, 1.0, 0.0658], ["C", 0.3333, 0.3333, 0.0658], ["C", 0.5, 0.6667, 0.0658], ["C", 0.5, 0.1667, 0.0658], ["C", 0.6667, 0.5, 0.0658], ["C", 0.8333, 0.8333, 0.0658], ["C", 0.6667, 1.0, 0.0658], ["C", 0.8333, 0.3333, 0.0658], ["C", 0.0, 0.6667, 0.0658], ["C", 0.0, 0.1667, 0.0658], ["Si", 0.1667, 0.5, 0.1054], ["Si", 0.3333, 0.8333, 0.1054], ["Si", 0.1667, 1.0, 0.1054], ["Si", 0.3333, 0.3333, 0.1054], ["Si", 0.5, 0.6667, 0.1054], ["Si", 0.5, 0.1667, 0.1054], ["Si", 0.6667, 0.5, 0.1054], ["Si", 0.8333, 0.8333, 0.1054], ["Si", 0.6667, 1.0, 0.1054], ["Si", 0.8333, 0.3333, 0.1054], ["Si", 0.0, 0.6667, 0.1054], ["Si", 0.0, 0.1667, 0.1054], ["C", 0.1667, 0.6667, 0.1186], ["C", 0.3333, 0.0, 0.1186], ["C", 0.1667, 0.1667, 0.1186], ["C", 0.3333, 0.5, 0.1186], ["C", 0.5, 0.8333, 0.1186], ["C", 0.5, 0.3333, 0.1186], ["C", 0.6667, 0.6667, 0.1186], ["C", 0.8333, 0.0, 0.1186], ["C", 0.6667, 0.1667, 0.1186], ["C", 0.8333, 0.5, 0.1186], ["C", 0.0, 0.8333, 0.1186], ["C", 0.0, 0.3333, 0.1186], ["Si", 0.1667, 0.6667, 0.1582], ["Si", 0.3333, 0.0, 0.1582], ["Si", 0.1667, 0.1667, 0.1582], ["Si", 0.3333, 0.5, 0.1582], ["Si", 0.5, 0.8333, 0.1582], ["Si", 0.5, 0.3333, 0.1582], ["Si", 0.6667, 0.6667, 0.1582], ["Si", 0.8333, 0.0, 0.1582], ["Si", 0.6667, 0.1667, 0.1582], ["Si", 0.8333, 0.5, 0.1582], ["Si", 0.0, 0.8333, 0.1582], ["Si", 0.0, 0.3333, 0.1582], ["C", 1.0, 0.5, 0.1712], ["C", 0.1667, 0.8333, 0.1712], ["C", 0.0, 0.0, 0.1712], ["C", 0.1667, 0.3333, 0.1712], ["C", 0.3333, 0.6667, 0.1712], ["C", 0.3333, 0.1667, 0.1712], ["C", 0.5, 0.5, 0.1712], ["C", 0.6667, 0.8333, 0.1712], ["C", 0.5, 1.0, 0.1712], ["C", 0.6667, 0.3333, 0.1712], ["C", 0.8333, 0.6667, 0.1712], ["C", 0.8333, 0.1667, 0.1712], ["Si", 1.0, 0.5, 0.2109], ["Si", 0.1667, 0.8333, 0.2109], ["Si", 0.0, 0.0, 0.2109], ["Si", 0.1667, 0.3333, 0.2109], ["Si", 0.3333, 0.6667, 0.2109], ["Si", 0.3333, 0.1667, 0.2109], ["Si", 0.5, 0.5, 0.2109], ["Si", 0.6667, 0.8333, 0.2109], ["Si", 0.5, 1.0, 0.2109], ["Si", 0.6667, 0.3333, 0.2109], ["Si", 0.8333, 0.6667, 0.2109], ["Si", 0.8333, 0.1667, 0.2109], ["C", 0.1667, 0.6667, 0.2241], ["C", 0.3333, 0.0, 0.2241], ["C", 0.1667, 0.1667, 0.2241], ["C", 0.3333, 0.5, 0.2241], ["C", 0.5, 0.8333, 0.2241], ["C", 0.5, 0.3333, 0.2241], ["C", 0.6667, 0.6667, 0.2241], ["C", 0.8333, 0.0, 0.2241], ["C", 0.6667, 0.1667, 0.2241], ["C", 0.8333, 0.5, 0.2241], ["C", 0.0, 0.8333, 0.2241], ["C", 0.0, 0.3333, 0.2241], ["H", 0.1667, 0.6667, 0.2465], ["H", 0.3333, 0.0, 0.2465], ["H", 0.1667, 0.1667, 0.2465], ["H", 0.3333, 0.5, 0.2465], ["H", 0.5, 0.8333, 0.2465], ["H", 0.5, 0.3333, 0.2465], ["H", 0.6667, 0.6667, 0.2465], ["H", 0.8333, 0.0, 0.2465], ["H", 0.6667, 0.1667, 0.2465], ["H", 0.8333, 0.5, 0.2465], ["H", 0.0, 0.8333, 0.2465], ["H", 0.0, 0.3333, 0.2465], ["Zr", 0.7603, 0.9998, 0.7592], ["O", 0.6704, 0.0791, 0.7311], ["O", 0.1542, 0.5087, 0.9081], ["Zr", 0.8197, 0.1282, 0.8571], ["Zr", 0.3092, 0.8043, 0.6357], ["Zr", 0.1434, 0.008, 0.6366], ["Zr", 0.4217, 0.122, 0.8203], ["O", 0.173, 0.8461, 0.6084], ["O", 0.155, 0.9911, 0.9182], ["O", 0.1632, 0.652, 0.6599], ["O", 0.9173, 0.3194, 0.8381], ["O", 0.5235, 0.8672, 0.7659], ["O", 0.8377, 0.5061, 0.6626], ["O", 0.2839, 0.8747, 0.7581], ["O", 0.6388, 0.1467, 0.6652], ["O", 0.3711, 0.9022, 0.8218], ["Zr", 0.6882, 0.5206, 0.6379], ["Ba", 0.0229, 0.8324, 0.7544], ["O", 0.004, 0.5088, 0.9647], ["O", 0.4894, 0.0085, 0.9653], ["O", 0.6742, 0.4564, 0.8956], ["Ba", 0.7224, 0.399, 0.9446], ["O", 0.8391, 0.668, 0.9664], ["Ba", 0.3606, 0.1785, 0.6986], ["O", 0.8126, 0.2039, 0.8929], ["Ba", 0.791, 0.3771, 0.8019], ["Zr", 0.5179, 0.1668, 0.6351], ["O", 0.1261, 0.1407, 0.6651], ["Ba", 0.9392, 0.3334, 0.6432], ["O", 0.665, 0.3361, 0.6087], ["Zr", 0.0461, 0.4059, 0.7324], ["O", 0.505, 0.7562, 0.7112], ["O", 0.3585, 0.358, 0.8855], ["O", 0.7854, 0.9637, 0.6863], ["Zr", 0.5855, 0.9734, 0.6907], ["O", 0.7181, 0.5396, 0.7722], ["Zr", 0.6739, 0.7131, 0.7058], ["O", 0.1086, 0.0427, 0.7209], ["O", 0.8555, 0.874, 0.9103], ["Zr", 0.7116, 0.4629, 0.7362], ["O", 0.3286, 0.1557, 0.609], ["O", 0.6493, 0.8091, 0.9649], ["Ba", 0.0386, 0.9204, 0.8705], ["O", 0.4956, 0.1705, 0.9139], ["Zr", 0.326, 0.7388, 0.7347], ["Ba", 0.9212, 0.4952, 0.8788], ["Ba", 0.3301, 0.4677, 0.6477], ["O", 0.8507, 0.6564, 0.7131], ["O", 0.6563, 0.6532, 0.6641], ["Ba", 0.0366, 0.2006, 0.927], ["O", 0.8156, 0.6683, 0.6082], ["O", 0.5358, 0.4761, 0.9675], ["O", 0.5115, 0.3346, 0.6542], ["O", 0.5575, 0.5171, 0.7214], ["Zr", 0.3356, 0.0248, 0.9383], ["O", 0.161, 0.7294, 0.8604], ["O", 0.3214, 0.1921, 0.7981], ["O", 0.3393, 0.0596, 0.8617], ["O", 0.8113, 0.1365, 0.6078], ["Zr", 0.9941, 0.1067, 0.7013], ["O", 0.1201, 0.6354, 0.7166], ["Zr", 0.4994, 0.2932, 0.8812], ["O", 0.9558, 0.1825, 0.7427], ["Zr", 0.1593, 0.6486, 0.936], ["Zr", 0.4909, 0.0536, 0.7533], ["O", 0.4896, 0.9966, 0.6077], ["O", 0.1695, 0.8367, 0.9645], ["O", 0.4484, 0.6534, 0.8162], ["Ba", 0.2039, 0.4158, 0.8557], ["O", 0.5782, 0.299, 0.8398], ["O", 0.79, 0.855, 0.7399], ["O", 0.3435, 0.6785, 0.6081], ["Ba", 0.7297, 0.8848, 0.6311], ["Ba", 0.4301, 0.5432, 0.9316], ["O", 0.1619, 0.3345, 0.6096], ["O", 0.998, 0.9958, 0.9659], ["O", 0.5374, 0.2533, 0.7396], ["O", 0.5884, 0.9427, 0.8546], ["O", 0.8745, 0.416, 0.7458], ["Zr", 0.9602, 0.8318, 0.9383], ["O", 0.32, 0.6687, 0.9642], ["O", 0.7553, 0.985, 0.8008], ["O", 0.999, 0.5117, 0.6077], ["Zr", 0.3518, 0.8788, 0.8683], ["O", 0.997, 0.992, 0.6077], ["O", 0.5747, 0.1278, 0.7915], ["Zr", 0.5316, 0.8596, 0.8124], ["O", 0.489, 0.8426, 0.657], ["O", 0.2408, 0.5288, 0.7508], ["Ba", 0.4346, 0.4663, 0.779], ["O", 0.4082, 0.9472, 0.7113], ["O", 0.0255, 0.8391, 0.6625], ["Ba", 0.6477, 0.9701, 0.9286], ["O", 0.0622, 0.3269, 0.6954], ["O", 0.9993, 0.6765, 0.9187], ["O", 0.001, 0.1301, 0.8623], ["O", 0.3399, 0.8478, 0.9119], ["O", 0.3408, 0.1643, 0.9666], ["O", 0.825, 0.1705, 0.9637], ["Zr", 0.005, 0.6669, 0.6815], ["O", 0.5199, 0.5161, 0.6091], ["O", 0.1925, 0.3496, 0.9645], ["O", 0.3284, 0.0052, 0.6532]]}, "definitions": "The barrier for holes is the channel's valence edge less the insulator's, and that for electrons is the insulator's conduction edge less the channel's. By our own rule, the glass's valence edge passes over one filled level for every 20 anions, which in oxides usually puts it 0.2 to 0.7 eV under the highest, and with nitrogen can put it further. Its conduction edge passes over up to as many empty levels that are spread over fewer than ten atoms.", "run_times": ["r²SCAN and HSE06 on the channel's crystal (8 atoms): 8 s on 16 vCPUs (Intel Xeon).", "melt, quench and vibrations of the glass with PET-MAD, 6 runs (96 atoms): 1,383 to 2,391 s each on 4 vCPUs (AMD EPYC).", "r²SCAN relaxation of the glass in the DFT code, 6 runs (96 atoms): 155 to 1,213 s each on 16 vCPUs (Intel Xeon).", "levels of the glass in the DFT code, once with HSE06 and twice with dielectric-dependent PBE0, 6 runs (96 atoms): 317 to 532 s each on 16 vCPUs (Intel Xeon).", "melt and quench of the insulator on the channel with PET-MAD, 10 runs (271 atoms): 1,001 to 1,258 s each on 16 vCPUs (Intel Xeon).", "r²SCAN relaxation of the stack in the DFT code, 10 runs (367 atoms): 200 to 498 s each on 16 vCPUs (Intel Xeon)."]}